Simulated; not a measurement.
{"formula": "Ag6Mo10O33", "space_group": "P-1", "property": "relaxed structure and ground state", "method": {"name": "BLYP", "program": "dft", "in_general": "The crystal is relaxed with density functional theory in a plane-wave PAW code, using BLYP, a GGA functional, with spin. DFT starts from a learned potential's guess (PET-MAD or PET-OMat) where that lies near the starting structure, and from the starting structure too where the guess goes far. A few collinear magnetic orders are tried wherever a moment survives, and the relaxation keeps the starting symmetry unless such an order lowers it. All this is at 0 K, for perfectly ordered crystals, without zero-point energy, spin–orbit coupling, a Hubbard U or long-range dispersion forces."}, "values": {"volume_Å3_per_atom": 16.34, "density_g_per_cm3": 4.43, "formation_energy_eV_per_atom": -1.753, "band_gap_eV": 1.83, "least_direct_gap_eV": 1.83, "magnetic_order": "none"}, "structure": {"cell": {"a": 7.726, "b": 8.853, "c": 12.381, "alpha": 87.94, "beta": 76.12, "gamma": 76.89}, "sites": [["Ag", "2i", 0.2759, 0.3127, 0.2405], ["Ag", "2i", 0.4042, -0.0418, 0.2595], ["Ag", "2i", 0.2263, 0.5783, 0.7448], ["Mo", "2i", 0.0636, 0.7791, 0.493], ["Mo", "2i", 0.1326, 0.2467, 0.9591], ["Mo", "2i", 0.1749, 0.0171, 0.6722], ["Mo", "2i", 0.2597, 0.8675, 0.9962], ["Mo", "2i", 0.4411, 0.2239, 0.5054], ["O", "1a", 0, 0, 0], ["O", "2i", 0.0342, -0.0213, 0.3863], ["O", "2i", 0.0068, 0.684, 0.6199], ["O", "2i", 0.1034, 0.1657, 0.7714], ["O", "2i", 0.1232, 0.7053, 0.0248], ["O", "2i", 0.1413, 0.2885, 0.0944], ["O", "2i", 0.1617, 0.6352, 0.395], ["O", "2i", 0.1959, 0.1749, 0.526], ["O", "2i", 0.1941, 0.8478, 0.7504], ["O", "2i", 0.2186, 0.389, 0.8773], ["O", "2i", 0.291, 0.8322, 0.5129], ["O", "2i", 0.3031, 0.8872, 0.126], ["O", "2i", 0.3155, 0.0607, 0.9248], ["O", "2i", 0.3872, 0.3739, 0.6012], ["O", "2i", 0.4325, 0.3119, 0.3774], ["O", "2i", 0.4378, 0.0235, 0.615], ["O", "2i", 0.4527, 0.7521, 0.9101]], "relaxed_in": "BLYP", "starting_structure": "a calculated one from the Materials Project", "before_relaxation": {"space_group": "P-1", "cell": {"a": 7.667, "b": 8.442, "c": 11.47, "alpha": 82.43, "beta": 77.37, "gamma": 73.87}, "sites": [["Ag", "2i", 0.1618, 0.478, 0.2111], ["Ag", "2i", 0.3465, 0.0054, 0.2482], ["Ag", "2i", 0.4448, 0.4763, 0.7622], ["Mo", "2i", 0.0717, 0.7691, 0.51], ["Mo", "2i", 0.144, 0.1979, 0.9696], ["Mo", "2i", 0.1835, 0.0003, 0.6818], ["Mo", "2i", 0.2967, 0.7968, 0.9849], ["Mo", "2i", 0.4312, 0.2256, 0.4888], ["O", "1a", 0, 0, 0], ["O", "2i", 0.0312, 0.0079, 0.3786], ["O", "2i", 0.0375, 0.6272, 0.6323], ["O", "2i", 0.0976, 0.1676, 0.7729], ["O", "2i", 0.1128, 0.6703, 0.0242], ["O", "2i", 0.1725, 0.203, 0.1175], ["O", "2i", 0.1845, 0.6534, 0.3881], ["O", "2i", 0.1849, 0.1757, 0.5182], ["O", "2i", 0.2192, 0.8287, 0.7875], ["O", "2i", 0.2456, 0.3508, 0.8883], ["O", "2i", 0.2958, 0.826, 0.5342], ["O", "2i", 0.337, 0.7961, 0.1305], ["O", "2i", 0.3489, 0.0055, 0.9206], ["O", "2i", 0.39, 0.3751, 0.5887], ["O", "2i", 0.4022, 0.3348, 0.3491], ["O", "2i", 0.4461, 0.0126, 0.6207], ["O", "2i", 0.4904, 0.6521, 0.9153]]}}, "notes_on_the_results": {"notes": ["Relaxed Ag₆Mo₁₀O₃₃: space group P-1, 49 atoms in the primitive cell, 16.34 Å³ per atom, 4.43 g/cm³", "Neighbours: Ag1 has 4 O at 2.31 to 2.43 Å and 1 Ag at 3.09 Å [AgO₄ square, angles 80 to 95°]. Ag2 has 4 O (2 at 2.16 to 2.22 and 2 at 2.72 to 2.88 Å, the nearest two 166° apart) and 1 Ag at 3.09 Å [AgO₄, with angles of 75 to 166°; 1 more O at 3.27 Å]. Ag3 has 4 O at 2.30 to 2.56 Å [AgO₄, with angles of 75 to 134°; 2 more O at 3.05 to 3.06 Å]. Mo1 and Mo5 have 6 O (2 at 1.70 to 1.76, 3 at 1.97 to 2.20 and 1 at 2.52 to 2.56 Å, the nearest two 106° apart) [MoO₆ octahedron, uneven bonds, angles 72 to 106°]. Mo2 has 6 O (4 at 1.74 to 1.90 and 2 at 2.53 to 2.60 Å). Mo3 has 6 O (4 at 1.73 to 2.00 and 2 at 2.24 to 2.47 Å) [MoO₆ octahedron, uneven bonds, angles 72 to 105°]. Mo4 has 5 O at 1.74 to 2.07 Å [MoO₅ square pyramid]. O1 has 4 Mo (2 at 2.07 and 2 at 2.60 Å, the nearest two 180° apart). O2 has 3 Mo (1 at 1.92, 1 at 2.17 and 1 at 2.52 Å, the nearest two 107° apart) and 1 Ag at 2.88 Å. O3 has 1 Mo at 1.76 Å and 2 Ag at 2.43 and 2.56 Å. O4 and O7 have 1 Mo at 1.70 to 1.73 Å. O5 has 2 Mo at 1.89 and 1.94 Å (121° apart). O6, O9, O10, O12 and O15 have 1 Mo at 1.74 to 1.75 Å and 1 Ag at 2.16 to 2.34 Å (Mo–O–Ag 138 to 163°). O8 has 3 Mo (1 at 1.99, 1 at 2.02 and 1 at 2.24 Å). O11 has 3 Mo (1 at 1.97, 1 at 1.99 and 1 at 2.47 Å, the nearest two 150° apart). O13 has 2 Mo at 1.90 and 1.98 Å (118° apart) and 1 Ag at 2.72 Å. O14 and O17 have 1 Mo at 1.72 to 1.74 Å and 1 Ag at 2.42 to 2.48 Å (Mo–O–Ag 158 to 165°). O16 has 3 Mo (1 at 2.00, 1 at 2.20 and 1 at 2.56 Å) and 1 Ag at 2.22 Å. The shortest Mo–Mo distance is 3.30 Å and Ag–Mo 3.60 Å.", "DFT ends in this structure from the starting structure. From a learned potential's guess it ends instead in another form, with space group P-1 and 16.59 Å³ per atom, which is 4 meV per atom lower.", "Written out, that form is {\"group\": \"P-1\", \"cell\": {\"a\": 7.732, \"b\": 9.182, \"c\": 11.906, \"alpha\": 96.17, \"beta\": 79.89, \"gamma\": 80.69}, \"sites\": [[\"Ag\", \"2i\", 0.2127, 0.4043, 0.2802], [\"Ag\", \"2i\", 0.3595, 0.0052, 0.2457], [\"Ag\", \"2i\", 0.4281, 0.4844, 0.787], [\"Mo\", \"2i\", 0.0566, 0.7892, 0.4715], [\"Mo\", \"2i\", 0.1994, 0.2002, 0.9925], [\"Mo\", \"2i\", 0.1954, 0.0015, 0.6804], [\"Mo\", \"2i\", 0.2278, 0.8373, 0.979], [\"Mo\", \"2i\", 0.4475, 0.2138, 0.5105], [\"O\", \"1a\", 0, 0, 0], [\"O\", \"2i\", 0.0207, -0.0231, 0.3816], [\"O\", \"2i\", -0.0127, 0.6957, 0.5855], [\"O\", \"2i\", 0.1612, 0.1547, 0.7865], [\"O\", \"2i\", 0.0431, 0.7126, -0.0125], [\"O\", \"2i\", 0.2306, 0.2099, 0.1372], [\"O\", \"2i\", 0.1315, 0.6501, 0.354], [\"O\", \"2i\", 0.2196, 0.1629, 0.5388], [\"O\", \"2i\", 0.1803, 0.8555, 0.76], [\"O\", \"2i\", 0.3173, 0.3279, 0.9357], [\"O\", \"2i\", 0.2719, 0.8351, 0.5082], [\"O\", \"2i\", 0.2712, 0.8451, 0.1174], [\"O\", \"2i\", 0.3375, 0.0062, 0.9329], [\"O\", \"2i\", 0.4467, 0.314, 0.6449], [\"O\", \"2i\", 0.4225, 0.3463, 0.4197], [\"O\", \"2i\", 0.4574, -0.0246, 0.6196], [\"O\", \"2i\", 0.3932, 0.6918, 0.8964]]}", "Neighbours in that form: Ag1 has 4 O at 2.28 to 2.56 Å and 1 Ag at 3.12 Å [AgO₄, with angles of 83 to 151°]. Ag2 has 5 O at 2.27 to 2.89 Å. Ag3 has 3 O (1 at 2.14, 1 at 2.15 and 1 at 2.52 Å, the nearest two 165° apart) and 1 Ag at 3.12 Å [AgO₃, flat, with angles of 94, 99 and 165°]. Mo1 and Mo5 have 6 O (3 at 1.72 to 1.89, 2 at 2.11 to 2.14 and 1 at 2.54 to 2.66 Å) [MoO₆ octahedron, uneven bonds, angles 70 to 105°]. Mo2 has 6 O (4 at 1.72 to 1.91 and 2 at 2.52 to 2.58 Å). Mo3 has 6 O (4 at 1.73 to 1.99 and 2 at 2.34 to 2.36 Å) [MoO₆ octahedron, uneven bonds, angles 71 to 105°]. Mo4 has 5 O at 1.74 to 2.08 Å [MoO₅ square pyramid; 1 more O at 2.71 Å]. O1 has 4 Mo (2 at 2.08 and 2 at 2.58 Å, the nearest two 180° apart). O2 has 3 Mo (1 at 1.93, 1 at 2.13 and 1 at 2.54 Å, the nearest two 113° apart) and 1 Ag at 2.89 Å. O3, O7, O10 and O12 have 1 Mo at 1.72 to 1.74 Å and 1 Ag at 2.27 to 2.52 Å (Mo–O–Ag 138 to 158°). O4 has 2 Mo at 1.74 and 2.52 Å (137° apart). O5 has 2 Mo at 1.88 and 1.97 Å (121° apart). O6 has 1 Mo at 1.78 Å and 2 Ag at 2.30 and 2.56 Å. O8 has 3 Mo (1 at 1.88, 1 at 2.14 and 1 at 2.36 Å). O9 has 1 Mo at 1.73 Å. O11 has 3 Mo (1 at 1.89, 1 at 2.11 and 1 at 2.34 Å). O13 has 2 Mo at 1.91 and 1.97 Å (116° apart) and 1 Ag at 2.85 Å. O14 and O17 have 1 Mo at 1.76 Å and 1 Ag at 2.14 to 2.15 Å (Mo–O–Ag 142 to 165°). O15 has 1 Mo at 1.72 Å and 1 Ag at 2.56 Å (Mo–O–Ag 134°). O16 has 3 Mo (1 at 1.99, 1 at 2.14 and 1 at 2.66 Å) and 1 Ag at 2.33 Å. The shortest Mo–Mo distance is 3.29 Å and Ag–Mo 3.69 Å.", "What follows is of the first structure, and not of that form.", "Formation energy: −1.753 eV per atom, from fcc Ag (space group Fm-3m), bcc Mo (space group Im-3m) and O₂ molecules.", "Magnetism: no moments survive from a start with parallel spins.", "Band gap (BLYP): 1.83 eV, direct, at the zone-boundary point k = (0.5, 0, 0.5). The valence bands are as high at a point near k = (0.4, 0.15, 0.33), to within 0.01 eV. Here k is in the reciprocal axes of the conventional cell."]}, "run_times": {"this_calculation": ["The learned potential PET-MAD, first guess at the structure, which DFT may not use (49 atoms): 22 s on 4 vCPUs (AMD EPYC).", "BLYP single point, 4 runs (49 atoms): from 17 s (18 k-points, spin-polarised) to 36 s (60 k-points) on 16 vCPUs, summing to 1.8 min.", "BLYP relaxation, 5 runs (49 atoms): from 8 s (12 k-points, 2 steps) to 79 s (18 k-points, 17 steps) on 16 vCPUs, summing to 2.6 min.", "BLYP single point with band energies, 2 runs (49 atoms, 12 k-points): 18 s (bands at 15 k-points) and 30 s (bands at 68 k-points) on 16 vCPUs.", "Together these used 85 vCPU-minutes."]}}